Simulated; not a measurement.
{"formula": "Cu2TeS", "space_group": "R3m", "property": "band gap", "method": {"name": "HSE06, without phonons or spin–orbit coupling", "program": "dft", "known_error": "In our tests HSE06 closed several narrow gaps, of up to 0.3 eV, and an optical one of 0.75 eV. A zero can also be false where the real crystal has a lower symmetry."}, "notes": ["The calculation keeps the crystal's symmetry, so it could miss a gap that needs orbitals or charges to order, or atoms to pair."], "caution": "The crystal's structure or ground state is in some doubt; see the notes after the results.", "values": {"band_gap_eV": 0.0, "band_gap_with_spin_orbit_eV": null}, "structure": {"cell": {"a": 3.809, "c": 19.74}, "sites": [["Cu", "3a", 0, 0, 0], ["Cu", "3a", 0, 0, 0.4721], ["Te", "3a", 0, 0, 0.6038], ["S", "3a", 0, 0, 0.1112]], "relaxed_in": "r²SCAN", "starting_structure": "a calculated one from the Alexandria database"}, "ground_state": {"method": "r²SCAN", "program": "dft", "energy_above_hull_meV_per_atom": 39, "band_gap_eV": 0.0, "band_gap_with_spin_orbit_eV": 0.0, "magnetic_order": "none"}, "notes_on_the_results": {"notes": ["HSE06 with spin–orbit coupling wasn't run, since so plain a metal would have no gap with it either.", "The remaining notes are on the crystal's structure and ground state.", "Another structure of this formula, one from Alexandria in space group P-4m2, lies 38 meV per atom below the crystal."]}, "run_times": {"this_property": ["HSE06 single point with band energies (4 atoms, 196 k-points, bands at 5 k-points): 26 s on 16 vCPUs (Intel Xeon).", "HSE06 single point (4 atoms, 196 k-points): 8 s on 16 vCPUs (AMD EPYC).", "Together these used 9.1 vCPU-minutes."]}}